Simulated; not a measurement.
{"material": "amorphous SiO₂/largely crystalline HfO₂ with an oxide layer of 50% Sr and 50% Zr", "family": "dipole layers between amorphous silica and largely crystalline hafnia", "design": {"dopant": "Zr", "codopant": "Sr", "share": 50}, "added_cations_1e14_per_cm2": {"Sr": 3.63, "Zr": 3.63}, "method": "Learned potentials made this structure. NEP89 quenched the two films, and PET-MAD relaxed them, and then, with every mass set to 25 u, melted the middle of the stack at 5000 K, held it at 3200 K for 4.5 ps, cooled it to 1400 K in 9 ps and then to 100 K, and relaxed it. r²SCAN at 500 eV (PAW, Γ point, dipole correction) then relaxed it for up to 12 steps, towards 0.12 eV/Å. Atoms tagged 0 stayed where the potentials put them, and those tagged 2 moved as one body. The undoped stacks' and crystalline oxides' values were calculated beforehand in the DFT code, with the same PAW files. A threshold shift is the vacuum step of a blank, which is the same stack with a layer of HfO₂, less this stack's.", "check_against_measurements": "This method missed its check: for six elements, differences between mean shifts were 0.32 V off, where 0.25 was allowed and predicting no change gives 0.44. That supports a large change's direction, and not its size. The other quantities are unchecked. Measured with Sr alone, in other stacks: the most negative of five caps of unknown dose (Kirsch et al., Applied Physics Letters, 2008), whose shifts were 0.25 to 0.6 V in size (Sivasubramani et al., VLSI Symposium 2007). No measured shift was compared for Zr.", "limits": "There is no silicon channel, gate metal or fixed charge, and the layer was put at the interface by hand. The potentials have no explicit long-range electrostatics. PET-MAD's energies favour large dipoles more than r²SCAN's do, so it probably exaggerates differences between layers. The slab's free faces can set its gap. The melt's height is fixed by an assumed volume for each oxide, which the added thickness mostly repeats.", "note": "This is one small glass. Its step scatters from glass to glass by 0.6 to 1.2 V, depending on the layer, so only the mean of many is a prediction. A state's shares are as the DFT code divides it among the atoms, and another division would give other shares.", "zero_of_the_shifts": "The blank only adds HfO₂ to HfO₂, which should shift nothing, yet its vacuum step lies 0.26 ± 0.05 V from that of the stack with no layer, for an unknown cause. So the zero of these shifts is unsure by about that much, and those from the blank were mostly more negative than the measured ones.", "threshold_shift_of_all_cells_V": {"mean": -0.602, "standard_error": 0.078, "cells": 128, "mean_from_the_stack_with_no_layer": -0.338}, "r2SCAN": {"vacuum_step_hafnia_less_silica_eV": -1.099, "slab_gap_eV": 4.243, "highest_filled_state_shares": {"Si": 0.05, "O": 0.94, "Hf": 0.0, "Sr": 0.01, "Zr": 0.0}, "lowest_empty_state_shares": {"Si": 0.0, "O": 0.39, "Hf": 0.59, "Sr": 0.0, "Zr": 0.01}, "threshold_shift_V": -0.742, "largest_force_left_eV_per_angstrom": 0.073, "dopants": {"Sr": {"effective_coordination_number": 4.98, "oxygen_bond_angstrom": 2.569, "share_of_its_oxygens_on_Si": 0.68, "share_of_its_oxygens_on_Hf": 0.41}, "Zr": {"effective_coordination_number": 5.81, "oxygen_bond_angstrom": 2.107, "share_of_its_oxygens_on_Si": 0.2, "share_of_its_oxygens_on_Hf": 0.85}}, "Si_O_Si_bridges": 42, "oxygens_on_one_Si": 12, "O_O_bonds": 0}, "structure_from_the_learned_potentials": {"cell_angstrom": [10.5, 10.5, 29.0], "elements": "Si O O O O Si Si O O O Si O Si O O Si Si O Si Si O O O O O O O Si O O Si O O O O O O O Si O Si Si O O Si O Si O O O O Si O O O O Si O O O Si O O Si O O Si O O Si Si Si O O O O Hf O O Hf Hf O O O O O Hf O O O O O Hf O O O Hf O O O O O O Hf O O Hf Hf Hf O O O O O Hf O O Hf Hf Hf O O Hf O O Hf O O O O Hf Hf O O Hf O Hf O Hf Hf O Hf Hf O O O O Sr Sr O Zr Sr O Zr O O O O Sr Zr Zr O O O", "tags": "11111010010010001101010101001101001111001001101010010010000111100101101111211121121112111212112221221111212212122111111222222121212211222212222211111111111111111111", "positions_angstrom": [[9.281, 0.978, 16.734], [7.318, 9.618, 12.208], [2.117, 0.307, 14.083], [2.983, 7.885, 12.834], [8.187, 6.813, 14.103], [1.683, 9.349, 5.927], [9.149, 6.872, 9.621], [3.358, 4.165, 8.522], [4.925, 0.256, 5.684], [8.258, 8.029, 10.269], [9.61, 0.079, 6.111], [5.833, 0.377, 8.151], [4.03, 1.871, 11.472], [0.012, 7.313, 8.803], [5.95, 8.423, 5.355], [5.747, 9.278, 8.421], [8.789, 2.213, 9.941], [2.92, 2.544, 12.535], [7.364, 8.308, 6.199], [6.772, 3.239, 12.191], [2.105, 6.207, 7.77], [9.605, 5.849, 10.788], [8.967, 1.576, 5.933], [1.002, 2.507, 14.311], [4.511, 8.769, 7.475], [5.748, 8.885, 10.001], [7.072, 8.589, 7.782], [4.584, 9.181, 5.881], [9.341, 0.747, 10.339], [4.166, 0.352, 11.835], [1.116, 0.447, 8.232], [7.12, 4.785, 12.506], [8.209, 4.13, 6.623], [3.106, 8.949, 5.203], [9.301, 3.766, 14.598], [5.624, 6.038, 14.231], [7.644, 2.653, 10.985], [5.22, 3.008, 11.78], [8.014, 2.541, 6.855], [8.266, 6.064, 8.523], [8.018, 2.82, 14.906], [0.682, 6.831, 7.398], [0.907, 7.991, 6.32], [0.757, 1.28, 11.95], [6.963, 8.505, 11.164], [1.533, 2.036, 8.217], [0.153, 0.069, 11.028], [8.243, 2.182, 8.427], [1.496, 4.918, 10.137], [2.145, 10.183, 7.238], [6.48, 2.259, 6.447], [1.75, 1.602, 13.162], [10.131, 0.107, 7.668], [10.202, 5.732, 6.742], [8.35, 1.255, 15.39], [7.892, 6.78, 6.03], [8.597, 5.654, 6.974], [3.987, 2.076, 7.257], [8.492, 9.428, 5.791], [7.103, 2.463, 13.6], [0.086, 4.562, 10.826], [3.53, 6.43, 10.061], [9.958, 3.322, 10.017], [5.31, 1.259, 6.888], [0.48, 10.253, 5.233], [3.55, 2.026, 9.91], [3.064, 2.584, 8.455], [1.231, 10.349, 9.748], [6.406, 7.174, 11.986], [2.675, 5.5, 9.09], [6.913, 6.244, 13.245], [0.325, 3.981, 13.994], [3.68, 7.847, 19.897], [7.08, 3.333, 16.093], [1.872, 9.221, 21.983], [3.41, 9.908, 16.123], [8.646, 6.386, 19.693], [7.148, 5.862, 16.747], [8.871, 9.221, 21.981], [5.303, 6.56, 19.66], [2.495, 8.74, 14.475], [3.622, 8.894, 23.795], [7.002, 7.758, 19.807], [5.459, 10.317, 18.12], [5.281, 7.738, 17.803], [1.868, 1.248, 21.781], [1.759, 6.259, 16.254], [0.154, 5.649, 19.99], [3.645, 5.327, 20.194], [5.371, 3.969, 21.981], [5.393, 2.498, 17.872], [8.872, 3.973, 21.985], [2.102, 6.467, 19.647], [1.603, 2.538, 17.732], [3.621, 1.202, 23.736], [0.12, 6.454, 23.746], [3.623, 10.334, 22.265], [8.932, 7.669, 18.198], [7.122, 6.453, 23.741], [1.872, 3.972, 21.98], [10.35, 5.671, 16.78], [7.191, 0.032, 20.101], [3.676, 0.019, 20.088], [5.399, 1.32, 19.592], [0.124, 3.643, 23.795], [6.937, 5.256, 20.104], [5.371, 7.748, 23.371], [0.12, 10.336, 22.266], [6.905, 3.959, 18.054], [7.12, 3.643, 23.797], [8.745, 4.705, 18.552], [0.12, 8.896, 23.794], [8.869, 1.249, 21.785], [3.546, 2.502, 19.548], [3.551, 3.5, 17.675], [2.123, 7.587, 17.932], [0.08, 0.167, 20.146], [8.921, 1.341, 19.682], [0.132, 4.032, 18.321], [8.871, 7.749, 23.372], [8.872, 6.5, 21.787], [3.623, 6.452, 23.743], [5.371, 2.497, 23.371], [5.369, 1.248, 21.785], [0.121, 1.202, 23.738], [1.794, 1.388, 19.664], [7.12, 8.894, 23.796], [0.109, 2.733, 19.888], [5.369, 6.496, 21.788], [2.057, 0.063, 18.144], [8.871, 2.497, 23.371], [1.87, 7.75, 23.375], [0.065, 0.286, 16.122], [5.163, 5.068, 18.108], [0.122, 5.088, 22.272], [5.372, 9.219, 21.979], [3.622, 5.086, 22.27], [7.122, 1.201, 23.742], [7.182, 9.033, 18.234], [7.122, 5.084, 22.269], [1.87, 6.5, 21.79], [1.872, 2.497, 23.367], [7.123, 10.335, 22.268], [3.621, 3.643, 23.795], [0.055, 9.285, 11.919], [8.511, 0.145, 17.917], [1.286, 5.108, 14.572], [9.014, 9.367, 13.77], [3.216, 8.885, 10.728], [0.88, 7.872, 15.209], [2.023, 0.94, 16.261], [3.557, 5.592, 12.461], [3.532, 2.248, 16.078], [8.7, 6.891, 16.222], [3.496, 7.372, 15.544], [3.532, 5.003, 16.203], [7.624, 8.67, 16.247], [0.272, 4.177, 12.388], [5.521, 0.971, 15.843], [5.088, 6.279, 16.214], [3.578, 9.185, 18.323], [1.975, 4.991, 18.183], [7.226, 2.538, 19.538], [9.434, 2.361, 17.588]]}, "structure_after_r2SCAN": {"cell_angstrom": [10.5, 10.5, 29.0], "elements": "Si O O O O Si Si O O O Si O Si O O Si Si O Si Si O O O O O O O Si O O Si O O O O O O O Si O Si Si O O Si O Si O O O O Si O O O O Si O O O Si O O Si O O Si O O Si Si Si O O O O Hf O O Hf Hf O O O O O Hf O O O O O Hf O O O Hf O O O O O O Hf O O Hf Hf Hf O O O O O Hf O O Hf Hf Hf O O Hf O O Hf O O O O Hf Hf O O Hf O Hf O Hf Hf O Hf Hf O O O O Sr Sr O Zr Sr O Zr O O O O Sr Zr Zr O O O", "tags": "11111010010010001101010101001101001111001001101010010010000111100101101111211121121112111212112221221111212212122111111222222121212211222212222211111111111111111111", "positions_angstrom": [[9.083, 0.886, 16.465], [7.324, 9.671, 12.152], [2.054, 0.297, 13.88], [2.84, 7.862, 12.641], [8.076, 6.748, 13.943], [1.683, 9.349, 5.927], [9.141, 6.89, 9.607], [3.358, 4.165, 8.522], [4.925, 0.256, 5.684], [8.28, 8.072, 10.25], [9.61, 0.079, 6.111], [5.833, 0.377, 8.151], [4.052, 1.888, 11.413], [0.012, 7.313, 8.803], [5.95, 8.423, 5.355], [5.747, 9.278, 8.421], [8.833, 2.222, 9.901], [2.976, 2.596, 12.503], [7.364, 8.308, 6.199], [6.721, 3.281, 12.025], [2.105, 6.207, 7.77], [9.609, 5.869, 10.77], [8.967, 1.576, 5.933], [0.924, 2.466, 14.174], [4.511, 8.769, 7.475], [5.748, 8.919, 9.989], [7.072, 8.589, 7.782], [4.584, 9.181, 5.881], [9.386, 0.762, 10.305], [4.238, 0.392, 11.838], [1.116, 0.447, 8.232], [7.088, 4.82, 12.293], [8.209, 4.13, 6.623], [3.106, 8.949, 5.203], [9.165, 3.659, 14.434], [5.49, 5.982, 14.007], [7.718, 2.65, 10.964], [5.205, 3.07, 11.525], [8.014, 2.541, 6.855], [8.266, 6.064, 8.523], [7.835, 2.781, 14.739], [0.682, 6.831, 7.398], [0.907, 7.991, 6.32], [0.883, 1.374, 11.726], [6.968, 8.554, 11.122], [1.533, 2.036, 8.217], [0.199, 0.094, 10.991], [8.243, 2.182, 8.427], [1.507, 4.934, 10.157], [2.145, 10.183, 7.238], [6.48, 2.259, 6.447], [1.765, 1.641, 13.024], [10.131, 0.107, 7.668], [10.202, 5.732, 6.742], [8.106, 1.194, 15.167], [7.892, 6.78, 6.03], [8.597, 5.654, 6.974], [3.987, 2.076, 7.257], [8.492, 9.428, 5.791], [6.884, 2.515, 13.454], [0.051, 4.558, 10.732], [3.538, 6.435, 10.038], [9.962, 3.373, 9.829], [5.31, 1.259, 6.888], [0.48, 10.253, 5.233], [3.505, 1.952, 9.879], [3.064, 2.584, 8.455], [1.235, 10.279, 9.711], [6.35, 7.233, 11.875], [2.675, 5.5, 9.09], [6.805, 6.229, 13.07], [0.173, 3.9, 13.836], [3.448, 7.768, 19.611], [6.94, 3.343, 15.915], [1.637, 9.12, 21.669], [3.186, 9.81, 15.894], [8.428, 6.298, 19.389], [6.932, 5.854, 16.588], [8.636, 9.12, 21.667], [5.06, 6.495, 19.359], [2.253, 8.699, 14.243], [3.388, 8.794, 23.481], [6.774, 7.651, 19.503], [5.244, 10.248, 17.808], [5.035, 7.682, 17.516], [1.633, 1.148, 21.467], [1.562, 6.204, 16.006], [-0.066, 5.558, 19.692], [3.409, 5.241, 19.889], [5.136, 3.869, 21.667], [5.196, 2.435, 17.592], [8.637, 3.872, 21.671], [1.875, 6.393, 19.356], [1.401, 2.487, 17.432], [3.386, 1.102, 23.422], [-0.114, 6.354, 23.432], [3.388, 10.233, 21.951], [8.764, 7.628, 17.965], [6.887, 6.352, 23.427], [1.638, 3.872, 21.666], [10.152, 5.591, 16.531], [6.97, -0.081, 19.787], [3.454, -0.072, 19.778], [5.181, 1.226, 19.278], [-0.111, 3.542, 23.48], [6.696, 5.16, 19.786], [5.136, 7.648, 23.057], [-0.114, 10.235, 21.952], [6.669, 3.905, 17.862], [6.885, 3.543, 23.482], [8.543, 4.597, 18.28], [-0.114, 8.796, 23.48], [8.634, 1.149, 21.47], [3.33, 2.411, 19.245], [3.354, 3.433, 17.381], [1.88, 7.537, 17.66], [-0.147, 0.068, 19.839], [8.715, 1.254, 19.384], [-0.07, 3.959, 18.039], [8.636, 7.649, 23.058], [8.638, 6.4, 21.473], [3.388, 6.352, 23.429], [5.136, 2.397, 23.057], [5.134, 1.148, 21.471], [-0.114, 1.102, 23.424], [1.571, 1.324, 19.37], [6.885, 8.794, 23.482], [-0.094, 2.651, 19.609], [5.134, 6.396, 21.474], [1.799, -0.01, 17.866], [8.637, 2.397, 23.056], [1.636, 7.65, 23.061], [-0.152, 0.208, 15.784], [4.906, 5.004, 17.826], [-0.113, 4.987, 21.958], [5.138, 9.119, 21.665], [3.388, 4.986, 21.956], [6.887, 1.101, 23.428], [6.96, 8.964, 17.964], [6.887, 4.984, 21.955], [1.635, 6.4, 21.476], [1.637, 2.397, 23.053], [6.888, 10.235, 21.954], [3.386, 3.543, 23.481], [0.125, 9.382, 11.984], [8.318, 0.052, 17.636], [1.107, 5.086, 14.322], [8.992, 9.288, 13.734], [3.272, 8.893, 10.635], [0.638, 7.817, 14.964], [1.815, 0.891, 16.014], [3.337, 5.546, 12.424], [3.356, 2.152, 15.814], [8.513, 6.816, 16.018], [3.276, 7.297, 15.259], [3.336, 4.924, 15.887], [7.433, 8.61, 15.997], [0.121, 4.015, 12.238], [5.311, 0.856, 15.489], [4.882, 6.221, 15.961], [3.343, 9.119, 18.031], [1.776, 4.93, 17.883], [7.01, 2.434, 19.282], [9.278, 2.251, 17.32]]}, "run_times": ["melt and quench of 2 cells with the learned potential PET-MAD, 64 runs (164 atoms): 3,184 to 4,962 s each on 4 vCPUs (AMD EPYC, Intel Xeon).", "r²SCAN relaxation, 128 runs (164 atoms): 120 to 1,260 s each on 16 vCPUs (AMD EPYC, Intel Xeon).", "HSE06 single point, 4 runs (164 atoms): 461 to 1,024 s each on 16 vCPUs (AMD EPYC, Intel Xeon)."]}